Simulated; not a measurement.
{"material": "amorphous SiO₂/largely crystalline HfO₂ with an oxide layer of 75% Be and 25% Ce", "family": "dipole layers between amorphous silica and largely crystalline hafnia", "design": {"dopant": "Be", "codopant": "Ce", "share": 25}, "added_cations_1e14_per_cm2": {"Be": 5.44, "Ce": 1.81}, "method": "Learned potentials made this structure. NEP89 quenched the two films, and PET-MAD relaxed them, and then, with every mass set to 25 u, melted the middle of the stack at 5000 K, held it at 3200 K for 4.5 ps, cooled it to 1400 K in 9 ps and then to 100 K, and relaxed it. r²SCAN at 500 eV (PAW, Γ point, dipole correction) then relaxed it for up to 12 steps, towards 0.12 eV/Å. Atoms tagged 0 stayed where the potentials put them, and those tagged 2 moved as one body. The undoped stacks' and crystalline oxides' values were calculated beforehand in the DFT code, with the same PAW files. A threshold shift is the vacuum step of a blank, which is the same stack with a layer of HfO₂, less this stack's.", "check_against_measurements": "This method missed its check: for six elements, differences between mean shifts were 0.32 V off, where 0.25 was allowed and predicting no change gives 0.44. That supports a large change's direction, and not its size. The other quantities are unchecked. No measured shift was compared for Be. No measured shift was compared for Ce.", "limits": "There is no silicon channel, gate metal or fixed charge, and the layer was put at the interface by hand. The potentials have no explicit long-range electrostatics. PET-MAD's energies favour large dipoles more than r²SCAN's do, so it probably exaggerates differences between layers. The slab's free faces can set its gap. The melt's height is fixed by an assumed volume for each oxide, which the added thickness mostly repeats.", "note": "This is one small glass. Its step scatters from glass to glass by 0.6 to 1.2 V, depending on the layer, so only the mean of many is a prediction. A state's shares are as the DFT code divides it among the atoms, and another division would give other shares.", "zero_of_the_shifts": "The blank only adds HfO₂ to HfO₂, which should shift nothing, yet its vacuum step lies 0.26 ± 0.05 V from that of the stack with no layer, for an unknown cause. So the zero of these shifts is unsure by about that much, and those from the blank were mostly more negative than the measured ones. This layer's mean shift is negative from the blank and positive from the stack with no layer, so the calculation doesn't show which way it moves a threshold.", "threshold_shift_of_all_cells_V": {"mean": -0.1, "standard_error": 0.067, "cells": 124, "mean_from_the_stack_with_no_layer": 0.153}, "r2SCAN": {"vacuum_step_hafnia_less_silica_eV": -1.438, "slab_gap_eV": 1.831, "highest_filled_state_shares": {"Si": 0.0, "O": 0.85, "Hf": 0.04, "Be": 0.01, "Ce": 0.11}, "lowest_empty_state_shares": {"Si": 0.0, "O": 0.04, "Hf": 0.0, "Be": 0.0, "Ce": 0.95}, "threshold_shift_V": -0.345, "largest_force_left_eV_per_angstrom": 0.094, "dopants": {"Be": {"effective_coordination_number": 2.96, "oxygen_bond_angstrom": 1.548, "share_of_its_oxygens_on_Si": 0.56, "share_of_its_oxygens_on_Hf": 0.5}, "Ce": {"effective_coordination_number": 4.75, "oxygen_bond_angstrom": 2.235, "share_of_its_oxygens_on_Si": 0.64, "share_of_its_oxygens_on_Hf": 0.27}}, "Si_O_Si_bridges": 38, "oxygens_on_one_Si": 20, "O_O_bonds": 0}, "structure_from_the_learned_potentials": {"cell_angstrom": [10.5, 10.5, 28.0], "elements": "Si Si Si O O Si O Si O O O O O Si O Si O Si O O O Si O O Si O O O O O Si Si Si O Si Si O Si O O O O Si O Si O O O O O Si Si O O O Si Si O O O Si O O Si O O O O O O O O O O Hf O Hf Hf Hf O O Hf O O O O O O Hf Hf O Hf Hf O O Hf Hf O O Hf Hf Hf O O O Hf O Hf O Hf Hf O O O O O Hf O O Hf O O O O O O O O O O Hf O O O O O Hf O O Hf O O O Hf O O O Be Ce Be Be Be O O O O O Ce Be Be O O", "tags": "011111111000010101011101111100100011001111100111110000000001000010010111211122221121122112212122121221212111221211121122111121211211222121222221111111111111111111", "positions_angstrom": [[6.223, 4.49, 6.567], [6.195, 4.17, 9.69], [8.6, 2.382, 10.552], [1.002, 3.549, 13.953], [8.714, 8.095, 13.423], [1.46, 5.857, 10.54], [0.92, 5.092, 9.204], [10.385, 0.771, 12.34], [1.224, 4.731, 11.707], [4.187, 0.811, 5.916], [7.568, 8.087, 6.018], [6.368, 3.982, 8.095], [7.666, 4.291, 5.819], [6.459, 5.377, 14.409], [9.73, 7.758, 7.499], [1.169, 4.521, 17.848], [4.166, 2.169, 8.11], [4.4, 2.382, 11.441], [9.373, 4.705, 7.753], [6.671, 10.148, 13.709], [2.689, 4.092, 17.397], [2.886, 8.803, 14.714], [4.89, 8.663, 6.371], [3.518, 9.161, 16.176], [7.952, 6.931, 12.559], [4.938, 3.467, 10.37], [7.608, 7.49, 11.061], [6.733, 10.122, 10.775], [3.679, 10.112, 8.21], [10.27, 10.38, 7.227], [7.393, 0.03, 9.378], [9.988, 9.17, 8.24], [6.169, 7.696, 6.827], [6.127, 0.39, 8.392], [6.352, 7.33, 10.012], [1.585, 3.336, 12.451], [9.416, 6.224, 5.47], [9.2, 7.764, 5.964], [9.815, 3.301, 10.104], [2.992, 6.256, 10.359], [8.558, 5.406, 12.5], [2.715, 8.89, 10.9], [1.152, 8.828, 10.542], [8.571, 9.499, 8.918], [10.389, 3.931, 8.766], [5.055, 7.952, 10.745], [8.112, 1.498, 9.337], [3.173, 3.049, 12.222], [0.618, 7.275, 10.812], [5.394, 1.702, 12.505], [9.216, 4.729, 6.123], [3.746, 9.859, 6.59], [6.428, 7.874, 8.45], [5.076, 3.48, 5.961], [2.205, 9.547, 6.049], [0.645, 10.102, 5.893], [0.906, 2.618, 6.224], [0.977, 9.071, 8.861], [0.717, 1.18, 5.422], [6.194, 5.721, 9.976], [3.995, 2.358, 6.49], [5.842, 6.102, 6.529], [2.51, 2.918, 6.098], [4.596, 0.791, 8.873], [4.189, 1.023, 10.448], [0.59, 2.769, 7.844], [10.373, 3.712, 5.547], [0.261, 9.937, 11.42], [10.183, 8.895, 5.198], [6.476, 4.074, 13.396], [0.956, 1.925, 11.932], [5.065, 5.38, 15.272], [9.894, 4.652, 20.98], [4.801, 0.909, 19.051], [9.914, 4.436, 14.714], [1.106, 5.894, 18.766], [1.145, 0.517, 21.273], [6.394, 8.425, 22.369], [2.89, 3.178, 22.372], [6.394, 9.899, 20.98], [2.929, 1.079, 17.268], [8.133, 10.074, 17.354], [6.393, 1.926, 20.787], [10.423, 4.357, 16.757], [3.44, 6.512, 16.855], [4.642, 1.882, 22.745], [1.144, 1.887, 22.745], [4.834, 1.215, 15.39], [6.482, 2.32, 18.628], [9.894, 3.18, 22.372], [2.895, 9.902, 20.986], [9.842, 7.572, 18.692], [6.391, 3.177, 22.371], [8.358, 6.036, 19.165], [1.144, 7.135, 22.745], [9.897, 8.429, 22.374], [6.239, 7.788, 18.72], [2.894, 1.929, 20.786], [6.55, 6.709, 13.446], [4.644, 0.515, 21.271], [4.641, 5.763, 21.265], [10.027, 8.004, 15.251], [6.397, 7.175, 20.783], [6.694, 1.114, 17.032], [8.14, 1.882, 22.743], [2.986, 7.448, 18.598], [6.416, 3.777, 17.081], [2.962, 2.291, 18.695], [8.145, 7.132, 22.738], [1.143, 5.768, 21.269], [8.062, 5.092, 17.407], [1.14, 4.329, 22.798], [9.384, 6.823, 16.899], [1.271, 8.783, 14.932], [0.975, 3.247, 18.867], [4.642, 4.323, 22.793], [9.848, 1.986, 18.584], [8.466, 9.388, 15.477], [9.9, 1.931, 20.788], [2.894, 8.427, 22.372], [7.856, 5.242, 15.288], [8.197, 0.824, 19.13], [8.743, 2.644, 14.719], [4.42, 8.741, 18.779], [8.142, 4.324, 22.794], [6.392, 6.284, 17.439], [9.896, 9.902, 20.985], [3.456, 9.844, 13.573], [8.938, 1.485, 11.831], [6.393, 4.649, 20.98], [4.651, 10.494, 17.094], [10.11, 9.278, 17.474], [4.645, 7.13, 22.738], [2.892, 7.178, 20.785], [9.904, 7.181, 20.786], [1.302, 8.476, 18.912], [8.142, 5.764, 21.267], [4.54, 6.09, 19.164], [2.891, 4.651, 20.983], [8.143, 0.513, 21.272], [4.646, 9.572, 22.797], [8.142, 9.574, 22.797], [1.146, 9.577, 22.802], [4.732, 4.941, 17.446], [10.168, 0.541, 13.912], [9.572, 1.233, 16.743], [0.951, 0.653, 19.101], [7.478, 4.34, 12.256], [6.491, 1.839, 14.598], [0.806, 9.82, 18.328], [7.849, 9.281, 14.093], [9.633, 1.388, 15.117], [6.315, 9.143, 17.208], [4.686, 3.398, 18.822], [7.404, 3.56, 10.798], [8.359, 3.384, 18.594], [10.455, 6.264, 14.477], [5.066, 9.843, 12.226], [3.911, 6.493, 15.35], [3.537, 7.62, 10.613], [8.105, 8.636, 18.913], [3.452, 7.36, 14.259]]}, "structure_after_r2SCAN": {"cell_angstrom": [10.5, 10.5, 28.0], "elements": "Si Si Si O O Si O Si O O O O O Si O Si O Si O O O Si O O Si O O O O O Si Si Si O Si Si O Si O O O O Si O Si O O O O O Si Si O O O Si Si O O O Si O O Si O O O O O O O O O O Hf O Hf Hf Hf O O Hf O O O O O O Hf Hf O Hf Hf O O Hf Hf O O Hf Hf Hf O O O Hf O Hf O Hf Hf O O O O O Hf O O Hf O O O O O O O O O O Hf O O O O O Hf O O Hf O O O Hf O O O Be Ce Be Be Be O O O O O Ce Be Be O O", "tags": "011111111000010101011101111100100011001111100111110000000001000010010111211122221121122112212122121221212111221211121122111121211211222121222221111111111111111111", "positions_angstrom": [[6.223, 4.49, 6.567], [6.266, 4.177, 9.677], [8.661, 2.336, 10.484], [1.224, 3.531, 13.863], [8.987, 8.262, 13.107], [1.563, 5.858, 10.469], [0.932, 5.093, 9.182], [10.591, 0.825, 12.181], [1.416, 4.739, 11.662], [4.187, 0.811, 5.916], [7.568, 8.087, 6.018], [6.368, 3.982, 8.095], [7.666, 4.291, 5.819], [6.781, 5.576, 14.122], [9.73, 7.758, 7.499], [1.501, 4.936, 17.44], [4.166, 2.169, 8.11], [4.553, 2.372, 11.395], [9.373, 4.705, 7.753], [6.834, 10.153, 13.519], [3.025, 4.515, 16.994], [3.199, 9.236, 14.626], [4.89, 8.663, 6.371], [3.641, 9.475, 16.201], [8.265, 7.062, 12.27], [4.996, 3.485, 10.319], [7.853, 7.564, 10.788], [6.767, 10.12, 10.746], [3.679, 10.112, 8.21], [10.27, 10.38, 7.227], [7.403, 0.032, 9.35], [9.988, 9.17, 8.24], [6.169, 7.696, 6.827], [6.127, 0.39, 8.392], [6.455, 7.324, 9.98], [1.789, 3.322, 12.365], [9.416, 6.224, 5.47], [9.2, 7.764, 5.964], [9.869, 3.294, 10.114], [3.087, 6.262, 10.225], [8.856, 5.517, 12.246], [2.832, 8.862, 10.865], [1.267, 8.813, 10.497], [8.571, 9.499, 8.918], [10.389, 3.931, 8.766], [5.177, 7.893, 10.778], [8.141, 1.496, 9.26], [3.371, 3.017, 12.249], [0.732, 7.266, 10.803], [5.694, 1.763, 12.325], [9.216, 4.729, 6.123], [3.746, 9.859, 6.59], [6.428, 7.874, 8.45], [5.076, 3.48, 5.961], [2.205, 9.547, 6.049], [0.645, 10.102, 5.893], [0.906, 2.618, 6.224], [0.977, 9.071, 8.861], [0.717, 1.18, 5.422], [6.349, 5.71, 10.036], [3.995, 2.358, 6.49], [5.842, 6.102, 6.529], [2.51, 2.918, 6.098], [4.596, 0.791, 8.873], [4.228, 1.02, 10.449], [0.59, 2.769, 7.844], [10.373, 3.712, 5.547], [0.42, 9.951, 11.352], [10.183, 8.895, 5.198], [6.752, 4.231, 13.192], [1.117, 1.993, 11.709], [5.376, 5.691, 14.924], [10.299, 5.079, 20.57], [5.197, 1.319, 18.689], [10.193, 4.706, 14.312], [1.454, 6.327, 18.32], [1.55, 0.944, 20.863], [6.799, 8.852, 21.96], [3.295, 3.606, 21.962], [6.799, 10.326, 20.57], [3.366, 1.548, 16.87], [8.52, 10.439, 16.986], [6.798, 2.354, 20.377], [10.716, 4.717, 16.395], [3.828, 6.9, 16.43], [5.047, 2.309, 22.335], [1.549, 2.314, 22.335], [5.208, 1.364, 15.066], [6.861, 2.73, 18.244], [10.298, 3.608, 21.962], [3.3, 10.329, 20.576], [10.273, 7.983, 18.296], [6.796, 3.604, 21.962], [8.718, 6.47, 18.771], [1.549, 7.562, 22.336], [10.302, 8.857, 21.964], [6.67, 8.139, 18.319], [3.299, 2.356, 20.377], [6.856, 6.872, 13.127], [5.048, 0.942, 20.862], [5.046, 6.19, 20.855], [10.335, 8.24, 14.853], [6.802, 7.602, 20.373], [7.07, 1.486, 16.684], [8.544, 2.309, 22.333], [3.413, 7.967, 18.116], [6.781, 4.165, 16.73], [3.298, 2.74, 18.299], [8.55, 7.559, 22.329], [1.548, 6.195, 20.859], [8.447, 5.462, 17.053], [1.545, 4.756, 22.388], [9.768, 7.183, 16.518], [1.642, 8.873, 14.709], [1.33, 3.688, 18.494], [5.047, 4.75, 22.383], [10.228, 2.4, 18.2], [8.778, 9.619, 15.148], [10.305, 2.358, 20.378], [3.299, 8.854, 21.962], [8.207, 5.52, 14.949], [8.596, 1.224, 18.742], [9.047, 2.901, 14.296], [4.888, 9.174, 18.491], [8.547, 4.752, 22.384], [6.78, 6.664, 17.005], [10.301, 10.329, 20.575], [3.544, 10.389, 13.535], [9.07, 1.418, 11.729], [6.798, 5.076, 20.57], [5.025, 10.846, 16.869], [10.5, 9.692, 17.116], [5.05, 7.557, 22.329], [3.297, 7.606, 20.375], [10.309, 7.608, 20.376], [1.712, 8.912, 18.54], [8.547, 6.191, 20.858], [4.932, 6.542, 18.742], [3.295, 5.078, 20.573], [8.548, 0.94, 20.862], [5.051, 9.999, 22.387], [8.547, 10.001, 22.388], [1.551, 10.004, 22.392], [5.085, 5.334, 17.082], [10.497, 0.677, 13.766], [9.908, 1.616, 16.381], [1.366, 1.089, 18.678], [7.735, 4.466, 12.042], [6.871, 1.95, 14.262], [1.214, 10.24, 17.926], [8.072, 9.372, 13.834], [10.013, 1.733, 14.794], [6.684, 9.508, 16.815], [5.04, 3.805, 18.452], [7.503, 3.546, 10.724], [8.726, 3.784, 18.247], [10.798, 6.504, 14.058], [5.146, 9.806, 12.232], [4.4, 6.928, 14.993], [3.662, 7.597, 10.576], [8.506, 9.027, 18.517], [4.148, 8.035, 14.016]]}, "run_times": ["melt and quench of 2 cells with the learned potential PET-MAD, 64 runs (162 atoms): 1,854 to 4,591 s each on 4 vCPUs (AMD EPYC, Intel Xeon).", "r²SCAN relaxation, 128 runs (162 atoms): 320 to 6,192 s each on 16 vCPUs (AMD EPYC, Intel Xeon).", "HSE06 single point, 4 runs (162 atoms): 455 to 1,738 s each on 16 vCPUs (AMD EPYC, Intel Xeon)."]}